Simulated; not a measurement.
{"property": "hyperfine couplings of a paramagnetic defect, as ESR and ENDOR would see them", "host": "rutile SnO₂", "formula": "SnO2", "defect": "Al on a site of Sn next to Ga on a site of Sn", "symbol": "Al_Sn–Ga_Sn", "charge": -1, "spin_S": "1/2", "method": "Every coupling is calculated by DFT, and not measured, in the plane-wave PAW program VASP 6.6.1 (a patched build), with the tensors as in Szász, Hornos, Marsman and Gali (Phys. Rev. B 88, 075202). Each is under its method's name: the screened hybrid HSE06; DD-PBE0, an unscreened hybrid with a share of 1/ε∞ = 0.243 of exact exchange (with ε∞ from r²SCAN in our DFT code); the meta-GGA r²SCAN; or the GGA PBEsol. With less exact exchange a trapped carrier tends to spread further. The cell has 120 sites, on r²SCAN's lattice from our DFT code, with the Γ point alone, a cutoff of 405 eV and the PAW files Al_GW, Ga_d_GW, O and Sn_d_GW. The starting structure and the spin came from an earlier search over sites, shapes and spins, in r²SCAN and HSE06 in our DFT code. HSE06 relaxed it at that spin, aiming at forces under 0.05 eV/Å. Each method was then made self-consistent at that one structure and spin, from HSE06's orbitals. The contact term includes VASP's perturbative term for the core's polarisation at O, which VASP finds with a GGA's potential in every method. It leaves out the frozen core's polarisation at Al, Ga and Sn. The calculation is scalar-relativistic, with no spin–orbit coupling, and so has no g shift and no orbital term. It has no vibrations either. Nuclear spins, moments and abundances are from EasySpin's table, after Stone (IAEA INDC(NDS)-0658 and 0650).", "lab_check": "For nuclei other than transition-metal guests' own, the method passed its check against 73 measured couplings of 45 centres: HSE06's median error in a coupling's size was 7%, with 65 within 30%. DD-PBE0's was 7%, r²SCAN's 10% and PBEsol's 19%. HSE06's median error in 16 measured quadrupole couplings' sizes was 8%, and 58 of 71 centres had the point group of their source's model. Signs weren't checked, and many of the measured values were read from abstracts or from others' tables. Another 8 measured centres have no finished calculation.", "known_error": "In tests in HSE06 on a few centres, the largest coupling of the atom with the most spin changed by up to 7% in a cell twice as large (5 centres, in SiC, AlN, Si₃N₄ and HfO₂), by up to 3% with a higher cutoff and finer grids (9 centres), and by under 1% when relaxed further (10). In the first two of those tests, weaker couplings changed by up to 11% and 6%. All of those were at the Γ point. For five more centres in smaller cells of InGaZnO₄, In₂O₃ and ZnO, three of them at a mean-value point, the higher cutoff and finer grids changed none by over 4%. In narrower gaps the spin reaches further, and the errors are larger: for Se⁺ in Si, in PBEsol, 512 sites on a mesh changed the nearest Si's coupling by about 20%, and a weaker one by over a factor of two. Each PAW file was tested on a few small radicals or free ions, against all-electron X2C in PySCF in the same functional, with the coupling's operator by our own code. Each isotope below has VASP's error in a for the worst test with s-like spin, and for the worst with pure p or d spin, whose a comes from polarisation alone, where there was such a test. Those errors are percentages of the all-electron HSE06 value, and a positive one lies on the side away from zero. With p or d spin, much of r²SCAN's and PBEsol's difference from HSE06 in a is this error in the core's treatment, so b and the atoms' spins compare the functionals more fairly. The field gradients weren't tested in that way. Quadrupole couplings of B, Zn, Ga, Ge and In may be somewhat off. Searching 61 defects again, with three times the random moves, found a lower state at 7 of their 183 stable charges (4%).", "definitions": "Couplings are for H = S·A·I, with the state's whole spin S, and include the sign of the isotope's magnetic moment. The isotropic part a is the contact term. The axial part b is half of the dipolar principal value of largest size, so an axial tensor has a + 2b along its axis and a − b across it. At g = 2, 28.0 MHz splits a line by 1 mT. Vzz is the electric field gradient's principal value of largest size, and η is |Vxx − Vyy|/|Vzz|. In the methods other than HSE06, b and Vzz are from the principal values whose axes lie nearest to HSE06's. An atom's spin is the net spin, in electrons, of all the space that is nearer to it than to any other atom, so a vacancy's is shared among its neighbours. The parts by angular momentum are those within its PAW sphere, which misses much of a diffuse orbital and can take in some of a neighbour's. Places are in Å from the defect's middle. They and the axes are in the Cartesian frame of the primitive cell below. A small v is a vacancy.", "notes": ["The quadrupole coupling of Al may be somewhat too small, through its PAW file."], "structure_in_HSE06": {"in_words": "One Al lies on a 6-fold site of Sn, with 6 O at 1.87 to 2.09 Å. One Ga lies on a 6-fold site of Sn, with 6 O at 1.95 to 2.23 Å. Those two atoms are 3.97 Å apart.", "atoms_as_element_x_y_z_spin": ["Al -1.28 -1.27 0.84 -0.01", "Ga 1.28 1.27 -0.84 -0.01", "O -2.61 -2.59 0.84 0.00", "O -2.07 -0.28 -0.64 0.02", "O -0.30 -2.07 -0.64 0.02", "O 2.15 2.14 -2.35 0.00", "O -0.29 -2.05 2.32 0.02", "O -2.06 -0.27 2.32 0.02", "O 0.33 0.32 -2.31 0.00", "O 2.10 2.09 0.78 0.00", "O 2.63 -0.22 -0.75 0.01", "O -0.21 2.62 -0.74 0.01", "O 0.21 0.21 0.81 0.92"]}, "spin_on_all_atoms_by_element": {"HSE06": {"Al": -0.01, "Ga": -0.01, "O": 1.02, "Sn": -0.01}, "DD-PBE0": {"Al": -0.01, "Ga": -0.01, "O": 1.02, "Sn": -0.01}, "r²SCAN": {"Al": -0.01, "Ga": -0.01, "O": 1.03, "Sn": -0.01}, "PBEsol": {"Al": -0.01, "Ga": -0.01, "O": 1.03, "Sn": -0.02}}, "isotopes": {"⁶⁹Ga": {"I": "3/2", "γ/2π_MHz/T": 10.248, "Q_barn": 0.171, "natural_abundance_percent": 60.108, "tests_on_radicals": {"with s-like spin": {"all_electron_a_in_HSE06_MHz": 1783, "VASP's_error_percent": {"HSE06": -1, "r²SCAN": -3, "PBEsol": 0}}, "with pure p spin": {"all_electron_a_in_HSE06_MHz": -310, "VASP's_error_percent": {"HSE06": 22, "r²SCAN": 31, "PBEsol": 5}}, "VASP's_error_in_b_in_HSE06_percent": -2}}, "²⁷Al": {"I": "5/2", "γ/2π_MHz/T": 11.103, "Q_barn": 0.1466, "natural_abundance_percent": 100.0, "tests_on_radicals": {"with s-like spin": {"all_electron_a_in_HSE06_MHz": 640, "VASP's_error_percent": {"HSE06": -1, "r²SCAN": -5, "PBEsol": 0}}, "with pure p spin": {"all_electron_a_in_HSE06_MHz": -118, "VASP's_error_percent": {"HSE06": 4, "r²SCAN": 11, "PBEsol": -4}}, "VASP's_error_in_b_in_HSE06_percent": 0}}, "¹⁷O": {"I": "5/2", "γ/2π_MHz/T": -5.774, "Q_barn": -0.0256, "natural_abundance_percent": 0.038, "tests_on_radicals": {"with s-like spin": {"all_electron_a_in_HSE06_MHz": -275, "VASP's_error_percent": {"HSE06": 3, "r²SCAN": 15, "PBEsol": 6}}, "with pure p spin": {"all_electron_a_in_HSE06_MHz": -58.8, "VASP's_error_percent": {"HSE06": 5, "r²SCAN": 69, "PBEsol": 19}}, "VASP's_error_in_b_in_HSE06_percent": 2}}, "¹¹⁹Sn": {"I": "1/2", "γ/2π_MHz/T": -15.966, "natural_abundance_percent": 8.59, "tests_on_radicals": {"with s-like spin": {"all_electron_a_in_HSE06_MHz": -4108, "VASP's_error_percent": {"HSE06": -2, "r²SCAN": -3, "PBEsol": 4}}, "with pure p spin": {"all_electron_a_in_HSE06_MHz": -1134, "VASP's_error_percent": {"HSE06": -9, "r²SCAN": -22, "PBEsol": 8}}, "VASP's_error_in_b_in_HSE06_percent": 0}}}, "about_the_shells": "No symmetry was imposed on the runs. The approximate point group has those of the crystal's operations that keep the nearby atoms within 0.07 Å (0.2 Å in a flexible network, if its bonds match), and the main spins and their couplings within 15%, in HSE06 or on a mesh if one was run. Spins and tensors are averaged over it, since the supercell and its k-point often have less symmetry than the defect. Where they split like nuclei by more than that, the group found is too low. A shell is the nuclei of one element that lie about as far from the defect's middle and whose principal values match within about 5% of the largest, by symmetry or by chance. Its values are their mean, and its place, neighbours and axis are those of one of them. Only the defect's own atoms, those with the most spin and the most strongly coupled are given, and none that lies nearly as close to the defect's image in the next cell. The values are for one frozen structure, whose spin can be gathered on fewer atoms than ESR finds. A real centre that hops or tunnels between like distortions shows their average, and one on another of the host's sites may differ.", "approximate_point_group": "Cs", "shells": [{"nucleus": "⁶⁹Ga", "count": 1, "role": "the defect's own", "place_Å": "1.28 1.27 -0.84", "from_the_nearest_atom_with_the_most_spin_Å": 2.23, "neighbours": "6 O at 1.95 to 2.23 Å", "spin_on_each_atom": {"HSE06": -0.006, "DD-PBE0": -0.006, "r²SCAN": -0.007, "PBEsol": -0.006}, "spin_in_its_sphere_in_HSE06": {"s": -0.002, "p": -0.004, "d": -0.001}, "isotropic_a_MHz": {"HSE06": -28.6, "DD-PBE0": -28.4, "r²SCAN": -30.9, "PBEsol": -39.7}, "axial_b_MHz": {"HSE06": -0.54, "DD-PBE0": -0.54, "r²SCAN": -0.8, "PBEsol": -0.67}, "principal_values_in_HSE06_MHz": [-29.7, -28.4, -27.7], "axis_of_b_in_HSE06": "0.60 0.60 -0.54", "quadrupole_coupling_eQVzz/h_MHz": {"HSE06": 15.0, "DD-PBE0": 15.0, "r²SCAN": 13.6, "PBEsol": 11.5}, "η_in_HSE06": 0.62}, {"nucleus": "²⁷Al", "count": 1, "role": "the defect's own", "place_Å": "-1.28 -1.27 0.84", "from_the_nearest_atom_with_the_most_spin_Å": 2.09, "neighbours": "6 O at 1.87 to 2.09 Å", "spin_on_each_atom": {"HSE06": -0.007, "DD-PBE0": -0.007, "r²SCAN": -0.008, "PBEsol": -0.007}, "spin_in_its_sphere_in_HSE06": {"s": -0.002, "p": -0.003, "d": -0.002}, "isotropic_a_MHz": {"HSE06": -13.2, "DD-PBE0": -13.2, "r²SCAN": -14.0, "PBEsol": -14.1}, "axial_b_MHz": {"HSE06": 0.96, "DD-PBE0": 0.96, "r²SCAN": 0.74, "PBEsol": 0.49}, "principal_values_in_HSE06_MHz": [-14.3, -14.1, -11.3], "axis_of_b_in_HSE06": "0.71 0.71 -0.02", "quadrupole_coupling_eQVzz/h_MHz": {"HSE06": -3.25, "DD-PBE0": -3.24, "r²SCAN": -2.85, "PBEsol": -2.66}, "η_in_HSE06": 0.23}, {"nucleus": "¹⁷O", "count": 1, "role": "the one with the most spin in HSE06", "place_Å": "0.21 0.21 0.81", "neighbours": "1 Al at 2.09 Å, 1 Sn at 2.19 Å and 1 Ga at 2.23 Å", "spin_on_each_atom": {"HSE06": 0.917, "DD-PBE0": 0.915, "r²SCAN": 0.819, "PBEsol": 0.601}, "spin_in_its_sphere_in_HSE06": {"s": 0.013, "p": 0.725}, "isotropic_a_MHz": {"HSE06": -52.6, "DD-PBE0": -52.3, "r²SCAN": -99.2, "PBEsol": -22.8}, "core's_part_of_a_in_HSE06_MHz": 115, "axial_b_MHz": {"HSE06": -133, "DD-PBE0": -133, "r²SCAN": -121, "PBEsol": -86.0}, "principal_values_in_HSE06_MHz": [-319, 81.7, 79.3], "axis_of_b_in_HSE06": "-0.71 0.71 0.00", "quadrupole_coupling_eQVzz/h_MHz": {"HSE06": -13.8, "DD-PBE0": -13.7, "r²SCAN": -11.7, "PBEsol": -6.36}, "η_in_HSE06": 0.18}, {"nucleus": "¹¹⁹Sn", "count": 1, "place_Å": "1.25 1.24 2.43", "from_the_nearest_atom_with_the_most_spin_Å": 2.19, "neighbours": "6 O at 2.04 to 2.19 Å", "spin_on_each_atom": {"HSE06": -0.006, "DD-PBE0": -0.006, "r²SCAN": -0.007, "PBEsol": -0.006}, "spin_in_its_sphere_in_HSE06": {"s": -0.004, "p": -0.007, "d": -0.002, "f": 0.001}, "isotropic_a_MHz": {"HSE06": 145, "DD-PBE0": 145, "r²SCAN": 155, "PBEsol": 188}, "axial_b_MHz": {"HSE06": 7.84, "DD-PBE0": 7.75, "r²SCAN": 7.6, "PBEsol": 5.92}, "principal_values_in_HSE06_MHz": [161, 139, 135], "axis_of_b_in_HSE06": "0.55 0.55 0.62"}, {"nucleus": "¹¹⁹Sn", "count": 1, "place_Å": "3.56 3.57 0.83", "from_the_nearest_atom_with_the_most_spin_Å": 4.75, "neighbours": "6 O at 2.06 to 2.09 Å", "spin_on_each_atom": {"HSE06": -0.001, "DD-PBE0": -0.001, "r²SCAN": -0.001, "PBEsol": -0.001}, "isotropic_a_MHz": {"HSE06": 15.4, "DD-PBE0": 15.5, "r²SCAN": 22.2, "PBEsol": 30.5}, "axial_b_MHz": {"HSE06": 0.49, "DD-PBE0": 0.48, "r²SCAN": 0.56, "PBEsol": 0.53}, "principal_values_in_HSE06_MHz": [16.3, 14.9, 14.9], "axis_of_b_in_HSE06": "0.71 0.71 0.03"}, {"nucleus": "¹¹⁹Sn", "count": 1, "place_Å": "-1.16 -1.14 3.96", "from_the_nearest_atom_with_the_most_spin_Å": 3.69, "neighbours": "6 O at 2.06 to 2.10 Å", "spin_on_each_atom": {"HSE06": 0.0, "DD-PBE0": 0.0, "r²SCAN": -0.001, "PBEsol": -0.001}, "isotropic_a_MHz": {"HSE06": 14.9, "DD-PBE0": 14.8, "r²SCAN": 26.3, "PBEsol": 33.4}, "axial_b_MHz": {"HSE06": -0.44, "DD-PBE0": -0.44, "r²SCAN": -0.4, "PBEsol": -0.33}, "principal_values_in_HSE06_MHz": [15.6, 15.2, 14.1], "axis_of_b_in_HSE06": "-0.44 -0.44 0.78"}, {"nucleus": "¹¹⁹Sn", "count": 1, "place_Å": "-1.13 -1.12 -2.27", "from_the_nearest_atom_with_the_most_spin_Å": 3.6, "neighbours": "6 O at 2.04 to 2.11 Å", "spin_on_each_atom": {"HSE06": 0.0, "DD-PBE0": 0.0, "r²SCAN": -0.001, "PBEsol": -0.001}, "isotropic_a_MHz": {"HSE06": 13.7, "DD-PBE0": 13.8, "r²SCAN": 25.2, "PBEsol": 34.5}, "axial_b_MHz": {"HSE06": -0.5, "DD-PBE0": -0.5, "r²SCAN": -0.47, "PBEsol": -0.41}, "principal_values_in_HSE06_MHz": [14.4, 14.0, 12.7], "axis_of_b_in_HSE06": "0.43 0.43 0.80"}, {"nucleus": "¹¹⁹Sn", "count": 2, "place_Å": "-1.12 3.56 -2.34", "from_the_nearest_atom_with_the_most_spin_Å": 4.79, "neighbours": "6 O at 2.05 to 2.09 Å", "spin_on_each_atom": {"HSE06": 0.0, "DD-PBE0": 0.0, "r²SCAN": 0.0, "PBEsol": 0.0}, "isotropic_a_MHz": {"HSE06": 9.2, "DD-PBE0": 8.91, "r²SCAN": 17.1, "PBEsol": 21.8}, "axial_b_MHz": {"HSE06": -0.77, "DD-PBE0": -0.78, "r²SCAN": -0.7, "PBEsol": -0.37}, "principal_values_in_HSE06_MHz": [9.99, 9.94, 7.67], "axis_of_b_in_HSE06": "0.47 -0.53 0.70"}], "agreement_between_methods": {"about": "Each is against HSE06. The overlap is 1 − Σ|s − s′|/Σ(|s| + |s′|) over all atoms, and is 1 where their spins are the same. The counts and the mean are over the shells above that have a principal value of 5 MHz or more in HSE06, and the mean is of the changes' sizes, in the principal value whose axis lies nearest to that of HSE06's largest. DD-PBE0 has nearly HSE06's share of exact exchange in this host, so their agreement is little test.", "DD-PBE0": {"overlap_of_the_atoms'_spins": 1.0, "shells_with_the_same_sign_of_a": "8 of 8", "same_strongest_shell": true, "mean_change_in_the_largest_principal_value_percent": 1}, "r²SCAN": {"overlap_of_the_atoms'_spins": 0.9, "shells_with_the_same_sign_of_a": "8 of 8", "same_strongest_shell": true, "mean_change_in_the_largest_principal_value_percent": 37}, "PBEsol": {"overlap_of_the_atoms'_spins": 0.69, "shells_with_the_same_sign_of_a": "8 of 8", "same_strongest_shell": false, "mean_change_in_the_largest_principal_value_percent": 72}}, "host_crystal": {"space_group": "P4_2/mnm", "primitive_cell_Å": ["0.0000 0.0000 3.2007", "4.7596 0.0000 0.0000", "0.0000 4.7596 0.0000"], "supercell_matrix": [[-2, 2, -1], [2, -1, -2], [-2, -2, 1]], "nearest_image_Å": 12.4}, "run_times": ["a rough start in PBEsol or PBEsol+U, an HSE06 relaxation, and the couplings in HSE06 and then in the three other methods, in VASP (120 atoms): 4,757 s on 16 vCPUs (Intel Xeon)."]}